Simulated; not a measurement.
{"subject": "Segregation of Al in place of Sc to the metastable form of the coincidence interface of Al3Sc(111) with N-terminated wurtzite AlN(000-1)", "series": ["Guests in place of Sc at the metastable form of the coincidence interface of Al3Sc(111) with N-terminated wurtzite AlN(000-1), in which the guest changes", "Al in place of Sc at the interfaces of Al3Sc (L12), in which the other material or the faces that meet changes"], "method": "Plane-wave PAW r²SCAN, at a cutoff of 510 eV, with no spin–orbit coupling, zero-point energy or entropy. The periodic cell has 212 sites and one guest for every 1.16 nm² of the interface, 11.6 Å from its images. Its size is fixed, and its second interface, whose atoms are held, is 16.5 Å away across the Al3Sc. The learned potential PET-MAD proposed forms at the interface from 44 starts. r²SCAN relaxed 10 of those forms, mostly the likeliest to be lowest. The perfect crystal, in a cell of 108 sites, was searched likewise. A guest beside a vacancy wasn't tried, and a large one may lie lower there. Nor was it tried on the sites of the AlN or inside that, where it may lie lower. Relaxations ran to 0.015 eV/Å, looser than the program's default, on 4 k-points with a Gaussian smearing of 0.25 eV. Each energy is a single point on 20 k-points, at a smearing of 0.15 eV, with a search for lower electronic states, extrapolated to no smearing. In those the program solves a few k-points and interpolates to the rest, which isn't its default, and the search's trials take a coarser mesh. The other cells' meshes are about as dense. The other methods are such single points on r²SCAN's lowest structures, scaled to their own volume of Al3Sc: PBEsol (480 eV, lengths × 0.9961) and RPBE (480 eV, lengths × 1.0128). Neighbours are an element's atoms up to 1.25 times as far as its nearest. A Bader charge is left out where the program warned that the basins are ill-defined. A segregation energy is a form's energy less that of the guest's lowest form in the perfect crystal, so a negative one means that the interface binds it. Whether the guest would dissolve or precipitate isn't tested.", "known_errors": "In our tests on 6 cases at interfaces, twice the area moved the lowest segregation energy by 0.04 eV on average (8% of the mean size, and at most 0.11 eV), and the change in the work of separation by 0.07 eV on average (8% of the mean size, and at most 0.18 eV). Harder searches on other potentials found a form over 0.05 eV lower, in the bulk or at the interface, in none of 20 random cases, and on the faces in 4 of 20. None of those tests had a compound wire or SiO2. ", "lab_check": "Too few measurements could be compared to pass or fail our segregation energies at interfaces. Against the only one, a loosely measured enthalpy at Al's interface with Al₂O₃, r²SCAN bound the guest too weakly, by 57% of the measured size.", "clean_interface": {"method": "r²SCAN", "surface_cells_of_wire_and_partner": [4, 13], "angle_between_their_shortest_lattice_vectors_deg": 13.9, "wire_strain_percent": 0, "partner_principal_strains_percent": [3.2, 3.2], "wire_thickness_A": 16.5, "partner_thickness_A": 10.2, "wire_atoms_in_a_full_layer": 16, "wire_atoms_added_at_the_interface": 12, "wires_outer_layers": [{"atoms": 13, "spacing_from_the_partners_first_layer_A": 1.98}], "pairs_across_the_interface": {"Al-Al": {"shortest_A": 2.92}, "Al-N": {"shortest_A": 1.94, "within_2.3_A": {"pairs_per_nm2": 7.8, "mean_A": 1.95}}, "Sc-Al": {"shortest_A": 3.03, "within_3.49_A": {"pairs_per_nm2": 10.4, "mean_A": 3.23}}, "Sc-N": {"shortest_A": 2.09, "within_2.89_A": {"pairs_per_nm2": 3.5, "mean_A": 2.12}}}, "work_of_parting_one_layer_within_the_wire_J_m2": 1.9, "found_by": "learned potentials' searches over translations and the number of the wire's formula units, with the lowest forms relaxed in r²SCAN. The orientation and termination were chosen, and the interface was kept sharp.", "antisites": "The clean interface already has Al on a site of the crystal's Sc (0.9 Å from the plane). Sites here are named by their atoms in the clean cell. So a guest or vacancy in such an atom's place is really on the other sublattice, and its binding includes that antisite's removal, while the other element in its place restores the crystal's order."}, "doubts": ["Some of these results are doubtful; see the notes after them."], "in_the_perfect_crystal": [{"form": "in place of Sc", "r²SCAN": {"site_without_the_guest": {"neighbours": "12 Al at a mean 2.89 Å", "Voronoi_volume_A3": 17.1}, "guest_to_neighbours_A": {"Al": [2.84, 2.84, 2.84, 2.84, 2.84, 2.84, 2.84, 2.84, 2.84, 2.84, 2.84, 2.85]}, "guest_Voronoi_volume_A3": 16.2, "largest_move_of_the_host_A": 0.05, "guest_Bader_charge_e": 0.2}}], "at_the_interface": [{"form": "in place of Sc, 1.1 Å from the plane", "such_places_per_nm2": 0.86, "r²SCAN": {"site_without_the_guest": {"neighbours": "1 N at a mean 2.10 Å and 10 Al at a mean 3.10 Å", "Voronoi_volume_A3": 19.5}, "guest_to_neighbours_A": {"N": [1.96], "Al": [2.61, 2.87, 2.94, 2.95, 2.95, 3.17, 3.25, 3.25]}, "guest_Voronoi_volume_A3": 19.2, "largest_move_of_the_host_A": 0.93, "guest_Bader_charge_e": 0.15, "segregation_energy_eV": -2.12}}, {"form": "in place of Sc, 1.0 Å from the plane", "such_places_per_nm2": 0.86, "r²SCAN": {"site_without_the_guest": {"neighbours": "1 N at a mean 2.09 Å and 10 Al at a mean 3.07 Å", "Voronoi_volume_A3": 19.0}, "guest_to_neighbours_A": {"N": [1.94], "Al": [2.63, 2.84, 2.89, 3.0, 3.0, 3.01, 3.06, 3.21]}, "guest_Voronoi_volume_A3": 17.8, "largest_move_of_the_host_A": 0.52, "guest_Bader_charge_e": 0.4, "segregation_energy_eV": -1.74}}, {"form": "in place of Sc, 1.0 Å from the plane", "such_places_per_nm2": 0.86, "r²SCAN": {"site_without_the_guest": {"neighbours": "1 N at a mean 2.09 Å and 8 Al at a mean 2.98 Å", "Voronoi_volume_A3": 19.3}, "guest_off_that_site_A": 0.86, "guest_to_neighbours_A": {"N": [1.94], "Al": [2.58, 2.77, 2.88, 2.98, 3.03, 3.04]}, "guest_Voronoi_volume_A3": 18.3, "largest_move_of_the_host_A": 0.22, "guest_Bader_charge_e": 0.15, "segregation_energy_eV": -1.74}}, {"form": "in place of Sc, 1.4 Å from the plane (the roomiest site)", "such_places_per_nm2": 0.86, "r²SCAN": {"site_without_the_guest": {"neighbours": "1 N at a mean 2.21 Å", "Voronoi_volume_A3": 23.0}, "guest_off_that_site_A": 0.38, "guest_to_neighbours_A": {"N": [1.98]}, "guest_Voronoi_volume_A3": 22.8, "largest_move_of_the_host_A": 0.16, "segregation_energy_eV": -0.72}}, {"form": "in place of Sc, 3.3 Å from the plane", "such_places_per_nm2": 0.86, "r²SCAN": {"site_without_the_guest": {"neighbours": "11 Al at a mean 2.92 Å and 5 Sc at a mean 3.89 Å", "Voronoi_volume_A3": 18.4}, "guest_off_that_site_A": 0.44, "guest_to_neighbours_A": {"Al": [2.68, 2.69, 2.76, 2.78, 2.91, 2.91, 2.93, 3.09, 3.16, 3.22, 3.31], "Sc": [3.24, 3.26]}, "guest_Voronoi_volume_A3": 17.8, "largest_move_of_the_host_A": 0.21, "guest_Bader_charge_e": -0.02, "segregation_energy_eV": -0.35}}, {"form": "in place of Sc, 3.2 Å from the plane (the tightest site)", "such_places_per_nm2": 0.86, "r²SCAN": {"site_without_the_guest": {"neighbours": "11 Al at a mean 2.92 Å", "Voronoi_volume_A3": 18.4}, "guest_to_neighbours_A": {"Al": [2.66, 2.69, 2.75, 2.8, 2.83, 2.89, 2.91, 3.01, 3.07, 3.11, 3.16]}, "guest_Voronoi_volume_A3": 17.6, "largest_move_of_the_host_A": 0.15, "guest_Bader_charge_e": 0.05, "segregation_energy_eV": -0.23}}], "lowest_form": {"segregation_energy_eV": {"r²SCAN": -2.12, "PBEsol": -1.99, "RPBE": -1.8}, "agreement": "The methods agree on the sign. In r²SCAN, PBEsol and RPBE the interface binds the guest. They span 0.32 eV, or 15% of the largest."}, "structure": {"about": "The lowest form at the interface, relaxed in r²SCAN, in Å, from the guest outwards. The interface is normal to z.", "cell": [[11.558, 0.0, 0.0], [-5.779, 10.01, 0.0], [0.389, -1.811, 26.69]], "atoms": "Al 0.00 0.00 0.00; N -0.07 -0.38 1.92; Al -0.41 -1.17 -2.29; Al 0.95 2.70 0.13; Al -0.56 1.43 2.51; Al 1.19 1.44 -2.27; Al 2.90 0.52 0.12; Al 1.68 -0.90 2.54; Al -1.42 -1.68 2.39; Al -1.68 1.29 -2.47; Sc -2.53 2.15 -0.03; Sc -3.20 -1.11 -0.41; N 0.79 2.71 2.06; Sc 2.55 -1.07 -2.24; N -2.34 1.94 2.03; N 3.01 0.37 2.04; Al 2.40 -2.77 0.09; N -3.19 -1.17 1.80; N 2.12 -2.68 2.03; N -0.97 -3.52 1.87; Al -1.04 -4.07 0.01; Al 2.57 2.17 2.56; Al 1.04 -3.56 -2.09; Al -3.65 0.61 2.45; Al -1.86 -3.40 -2.32; Sc -0.23 4.01 -2.21; N -0.54 1.42 4.42; Sc -0.22 0.59 -4.70; Al 0.79 -3.96 2.52; Al 4.05 1.43 -2.16; N 1.68 -0.88 4.46; N -1.42 -1.67 4.34; Al -0.12 -0.38 4.94; Al 3.76 3.26 0.12; Al -4.36 1.34 -2.30; Al 1.15 -1.92 -4.62; Al 0.34 4.50 2.54; Al 2.61 3.91 -2.23; Al -1.65 4.98 0.11; Al -1.76 -1.87 -4.62; Al -2.77 3.74 2.56; Al 2.63 0.60 -4.62; Al 4.79 -0.14 2.54; Al -3.09 3.88 -2.27; N 2.58 2.18 4.49; Al 3.90 -3.21 2.56; Al -3.14 0.56 -4.68; Al 1.18 3.11 -4.61; Al -5.61 0.98 0.01; Al 0.78 2.72 4.96; Sc 5.27 -2.23 0.00; N -3.65 0.62 4.38; Al -2.32 1.92 4.94; Al 4.07 -3.48 -2.26; Al -1.70 3.09 -4.66; Al 3.02 0.39 5.01; Al -2.32 -4.77 2.51; N -5.45 1.15 1.95; N 5.25 -1.93 2.07; N 0.78 -3.97 4.42; Al -3.19 -1.15 4.94; Al 2.12 -2.70 4.96; Al -0.99 -3.45 4.96; Al 5.64 -0.96 -2.39; Al -4.40 4.51 0.10; N 0.35 4.52 4.44; Al -0.29 -4.40 -4.59; N -2.77 3.73 4.46; Al 4.07 -1.88 -4.65; N -4.54 4.25 2.02; N 4.79 -0.11 4.47; N 3.90 -3.20 4.45; Al -4.57 -1.86 -4.66; N -0.13 -0.36 6.84; N -2.31 -4.73 4.41; Sc 2.61 -4.40 -4.59; Al 4.07 3.11 -4.59; N 4.35 -5.00 2.06; Al -5.86 2.95 2.52; Al 1.19 -0.27 -7.02; Al -4.57 3.09 -4.61; Sc 5.51 0.64 -4.65; Al -1.71 -0.25 -7.04; Al -0.27 2.27 -7.03; Al -5.40 1.16 4.95; N 0.78 2.75 6.86; Al 5.26 -1.94 4.93; Sc -6.03 3.87 -2.17; N -2.31 1.94 6.86; Sc -0.27 -2.75 -7.00; Al -0.54 1.45 7.41; Al 1.61 -0.95 7.36; N 3.02 0.40 7.00; N -3.20 -1.14 6.86; N 2.11 -2.71 6.86; Al -1.43 -1.65 7.42; N -0.98 -3.44 6.87; Sc 2.62 2.26 -6.98; Al 7.06 -2.44 2.48; N -5.85 2.95 4.42; Al -4.54 4.25 4.97; Al 2.62 -2.76 -7.01; Al 6.93 -3.32 -2.26; Sc -3.16 2.26 -7.04; Al 4.06 -0.26 -7.02; Al 2.56 2.31 7.35; Al -3.16 -2.76 -7.02; Al 4.35 -5.00 4.98; Al -3.61 0.66 7.44; Al -4.61 -0.25 -7.03; Al 5.51 -4.37 -4.62; Al 0.78 -3.99 7.44; Al 1.17 4.76 -7.01; N -7.64 3.43 2.05; Al -1.72 4.76 -7.01; N 7.05 -2.44 4.40; Al -2.76 3.73 7.40; N -5.38 1.17 6.86; N 7.45 -4.26 1.96; Al 7.62 -4.45 0.03; Al 4.91 -0.15 7.35; N 5.26 -1.94 6.84; Al 3.90 -3.19 7.41; Al -4.52 -2.43 7.41; Al -2.31 -4.72 7.42; N -4.54 4.25 6.87; Sc 5.51 -2.76 -7.03; N -0.50 1.48 9.31; N 1.66 -0.88 9.26; Al -0.27 -1.11 -9.39; Al -6.04 2.27 -7.01; N 4.35 -4.98 6.88; Al 1.18 1.40 -9.38; N -1.41 -1.63 9.32; Al -4.60 4.76 -7.00; Al -1.71 1.40 -9.40; Al 3.03 0.41 9.20; Al -7.63 3.48 4.95; Sc 2.63 -1.11 -9.40; N 2.58 2.25 9.26; Al -5.85 2.95 7.42; Al -0.09 -0.31 9.91; Al 7.47 -4.23 4.97; Sc -3.16 -1.10 -9.41; N -3.60 0.66 9.38; Al 1.18 -3.60 -9.38; Sc -0.28 3.90 -9.40; Al -1.72 -3.60 -9.38; N 0.78 -3.99 9.37; Al 4.07 1.41 -9.38; Al 0.82 2.75 9.93; Al -2.26 2.00 9.92; N -2.76 3.74 9.30; N 4.84 -0.12 9.26; Al -3.20 -1.15 9.91; Al 2.62 3.91 -9.37; Al 2.10 -2.66 9.93; Al -1.00 -3.43 9.91; Sc 8.38 -4.42 -4.62; Al -4.60 1.41 -9.40; N 3.87 -3.17 9.31; N -4.54 -2.41 9.32; Al -3.16 3.91 -9.39; N -2.31 -4.73 9.32; N -7.62 3.50 6.85; Al 4.06 -3.61 -9.39; Al 5.52 -1.09 -9.40; N 7.47 -4.22 6.87; Al 6.12 -5.47 7.44; Al -7.48 4.76 -6.99; Al 5.22 -1.92 9.92; Al -5.41 1.15 9.94; N -5.85 2.93 9.31; Al -4.52 4.20 9.92; Sc -0.26 0.52 -11.75; Sc -6.05 3.92 -9.40; Al 4.29 -4.96 9.92; Al 1.20 -1.95 -11.78; Al 2.64 0.55 -11.75; Al -1.73 -1.95 -11.79; Al 1.16 3.04 -11.75; Al -3.16 0.55 -11.78; Al 6.95 -3.60 -9.39; Al -1.72 3.04 -11.80; N 6.11 -5.45 9.38; Al 0.11 0.34 12.53; Al 4.08 -1.94 -11.80; Al -1.32 -2.11 12.46; Al 4.06 3.08 -11.75; Al 1.61 -2.10 12.56; Sc -2.83 0.40 12.56; Al -1.37 2.86 12.50; Al -7.61 3.48 9.92; Al 1.55 2.85 12.56; Sc 5.53 0.58 -11.75; Sc 3.00 0.39 12.65; Al -0.28 5.54 -11.78; Al -4.62 3.08 -11.78; Al 7.49 -4.20 9.91; Sc 2.59 5.57 -11.74; Al -4.22 -2.09 12.46; Sc 0.14 -4.57 12.56; Sc -3.16 5.56 -11.74; Al 4.50 -2.08 12.53; Al -4.23 2.95 12.49; Al -2.78 -4.62 12.46; Al 3.06 -4.62 12.49; Al -5.70 0.43 12.56; Al 6.96 -1.94 -11.79; Al -6.06 5.57 -11.80; Sc 5.93 -4.65 12.55; Al -7.15 2.92 12.53"}, "notes_on_the_results": {"doubts": ["The clean interface is only metastable. "]}, "run_times": ["relaxations with the learned potential PET-MAD, which propose the guest's sites, 2 runs (108 to 212 atoms): 78 to 927 s each on 16 vCPUs (AMD EPYC).", "r²SCAN relaxation, 19 runs (108 to 212 atoms): 79 to 1,257 s each on 8 vCPUs (AMD EPYC, Intel Xeon).", "r²SCAN single point, with a search for lower electronic states, in the DFT code, 2 runs (108 atoms): 291 to 355 s each on 8 vCPUs (AMD EPYC).", "PBEsol stresses of the perfect crystal, for its lattice, in the DFT code (4 atoms): 5 s on 16 vCPUs (AMD EPYC).", "PBEsol single point, with a search for lower electronic states, in the DFT code, 2 runs (108 atoms): 137 s each on 8 vCPUs (AMD EPYC).", "RPBE stresses of the perfect crystal, for its lattice, in the DFT code (4 atoms): 5 s on 16 vCPUs (AMD EPYC).", "RPBE single point, with a search for lower electronic states, in the DFT code, 2 runs (108 atoms): 143 to 166 s each on 8 vCPUs (AMD EPYC).", "r²SCAN single point, with a search for lower electronic states, in the DFT code (212 atoms): 846 s on 16 vCPUs (Intel Xeon).", "r²SCAN single point, with a search for lower electronic states, in the DFT code, 6 runs (212 atoms): 34 to 39 s each on one H200.", "PBEsol single point, with a search for lower electronic states, in the DFT code, 2 runs (212 atoms): 20 s each on one H200.", "RPBE single point, with a search for lower electronic states, in the DFT code, 2 runs (212 atoms): 22 s each on one H200."]}